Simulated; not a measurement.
{"formula": "Rb2BaCr2O8", "space_group": "R-3m", "property": "band gap", "method": {"name": "HSE06, without phonons or spin–orbit coupling, but for the values that name the coupling", "program": "dft", "known_error": "We have no test on chromates, and in our tests on 35 oxides of other early transition metals with wide gaps, HSE06 lay 1.0 eV above the measured edge of absorption on average."}, "notes": ["The chromate ion also absorbs light below this gap, by an excitation within the ion, so the gap is no edge of absorption.", "Coordinates of k are in the reciprocal axes of the conventional cell."], "values": {"band_gap_eV": 4.47, "gap_type": "indirect", "valence_top_at": "Γ", "conduction_bottom_at": "zone-boundary point k = (0.5, 0, 0.5)", "least_direct_gap_eV": 4.65, "least_direct_gap_at": "zone-boundary point k = (0.5, 0, 0.5)", "band_gap_with_spin_orbit_eV": 4.47}, "structure": {"cell": {"a": 5.788, "c": 22.318}, "sites": [["Rb", "6c", 0, 0, 0.2007], ["Ba", "3a", 0, 0, 0], ["Cr", "6c", 0, 0, 0.4027], ["O", "6c", 0, 0, 0.3295], ["O", "18h", 0.1548, 0.8452, 0.5731]], "relaxed_in": "r²SCAN", "starting_structure": "a calculated one from the Materials Cloud three-dimensional crystals database, as copied in the data set Massive Atomic Diversity"}, "ground_state": {"method": "r²SCAN", "program": "dft", "energy_above_hull_meV_per_atom": 0, "band_gap_eV": 3.31, "magnetic_order": "none"}, "notes_on_the_results": {"notes": ["Spin–orbit coupling doesn't change the gap in r²SCAN on this structure, and so is taken not to change HSE06's."]}, "run_times": {"this_property": ["HSE06 single point with band energies (13 atoms, 25 k-points, bands at 4 k-points): 12 s on 16 vCPUs (AMD EPYC).", "r²SCAN+SOC single point with band energies (13 atoms, 49 k-points, with a search for the band edges over many further k-points): 12 s on 16 vCPUs (AMD EPYC).", "Together these used 6.4 vCPU-minutes.", "Of these, the runs added for a study of the band edges with spin–orbit coupling (methods run: r²SCAN+SOC) used 3.2 vCPU-minutes.", "A calculation may also rest on runs that weren't added for it."]}}